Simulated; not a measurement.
{"step": "PF3* → PF2* + F*", "face": "Mo(110)", "about": "Part of a network of reactions for the thermal atomic layer deposition of Mo on itself. The slab was cut from the crystal at rev-vdW-DF2's lattice (a = 3.149 Å), and is 6.7 Å thick, with its lowest 50% of atoms held. In rev-vdW-DF2's tests of this slab with Cl, CO and an adatom, a finer k-mesh than the energies' moved an energy of adsorption by up to 0.03 eV (1.5%), a wider cell (where the site was the same) by 0.02 eV (0.8%), and more held layers by 0.02 eV (0.9%), where the percentages are of those energies' mean size. ", "method": "Plane-wave PAW DFT in our DFT code. rev-vdW-DF2 made the structures and vibrations, from starts that learned potentials proposed, and r²SCAN+rVV10, optB88-vdW and RPBE are single points on those structures. optB88-vdW is close kin to rev-vdW-DF2, so their agreement shows little, and RPBE has no dispersion, so it binds large fragments too weakly. A star marks what is adsorbed. Each fragment is alone in its cell on a clean face, where a film that grows is crowded and rough. Energies are electronic, with no zero-point energy unless they say so. The slab is Mo64, with its lowest 32 atoms held, in a cell of 1.12 nm² by 22.5 Å, with a dipole correction. Its k-mesh is 2×2 shifted for structures and 3×3 for energies, which are extrapolated from a Gaussian smearing of 0.2 eV. Each energy had a search for lower electronic states. rev-vdW-DF2's also tested for a magnet, and the other methods have spin only where it found one. Wavenumbers are with the slab held still, so by the reduced mass the stretch of a bond to one of its atoms is too low, by up to about half where that atom is much the lighter. Reactants and products are each at their lowest found, and apart, from runs that aren't among those timed here. Free molecules and solids were relaxed in rev-vdW-DF2 too, in cells and meshes of their own, and each method has one cutoff for them and the slab. Atoms count as bonded within 1.22 times the sum of their covalent radii plus 0.1 Å, and hollows of different stacking aren't told apart.", "search": "The learned potential PET-MAD began 18 scans and 40 guesses with the bonds half made, and refined the lowest, which it also tried at 24 other places. Another learned potential climbed from 32 copies of the lowest tops. DFT tried 4 of the lowest paths, and a lower one may exist. Moves between sites and conformers are taken to be faster than the step. One calculator jumped between all these structures, which is the likely cause of any warning on its trajectory's energy.", "known_errors": ["Against 15 barriers of small molecules on Ru, Rh, Ir and NiAl, derived from measurements (three are those of functionals that match molecular beams, one of them RPBE), the mean absolute error was 0.41 eV (46% of the mean size) in rev-vdW-DF2, 0.50 (55%) in r²SCAN+rVV10, 0.35 (39%) in optB88-vdW and 0.16 (18%) in RPBE. On average rev-vdW-DF2 put the 7 from the gas 0.56 eV (77%) too low, the 5 splittings on the surface 0.29 eV (31%) too low and the 3 recombinations 0.28 eV (22%) too high. In rev-vdW-DF2, 29 differences between them of over 0.2 eV (0.87 on average) were 58% off, and 86% had the right sign. So rev-vdW-DF2 missed our pass mark (0.2 eV and 25%, with differences under 50% off and 85% right in sign). RPBE met it. Trends between faces are barely tested. No measured case had a halogen, a precursor or a large ligand, or was on Mo or a silicide.", "A random 162 steps were searched again on PET-MAD alone, about three times as hard and from another seed. In rev-vdW-DF2 its top was over 0.1 eV lower (about 14% of a typical barrier) in 24, and that much higher in 11. Only 10 of the lower ones were converged saddles that lead to the products, and those were at most 0.5 eV lower.", "As a test of the program alone, VASP made r²SCAN+rVV10 single points on the same structures for 1099 steps of smaller fragments without spin. Its barriers differed from our DFT code's by a mean 0.004 eV (0.6% of their mean size), and by at most 0.03."], "outcome": "The top is a saddle that was converged on DFT's forces, with a negative curvature along its mode. DFT relaxations from its two sides gave the structures before and after it. Those could stop at 0.05 eV/Å, so either may be a shelf and no true minimum.", "top_above_the_reactants_eV": {"rev-vdW-DF2": 0.27, "r²SCAN+rVV10": 0.31, "optB88-vdW": 0.27, "RPBE": 0.32, "range": "0.05 eV, 17% of their mean size (0.04 eV without RPBE)"}, "top_above_the_free_molecule_eV": {"rev-vdW-DF2": -1.28, "r²SCAN+rVV10": -1.57, "optB88-vdW": -1.26, "RPBE": -0.6, "range": "0.97 eV, 82% of their mean size (0.31 eV without RPBE)", "signs": "agree"}, "reaction_energy_eV": {"rev-vdW-DF2": -1.04, "r²SCAN+rVV10": -1.12, "optB88-vdW": -1.04, "RPBE": -0.94, "range": "0.18 eV, 17% of their mean size (0.08 eV without RPBE)", "signs": "agree"}, "rates": {"about": "By transition-state theory, at kT/h over the highest in free energy of the top and the two sides, with no tunnelling, diffusion or count of equivalent paths. Where two fragments meet, a constant is per site, and is to be multiplied by both coverages. The adsorbate's atoms vibrate harmonically on a rigid slab, with imaginary modes and those under 50 cm⁻¹ raised to that, which understates the entropy of what is loosely bound.", "°C": [200, 300, 400], "forward": {"rev-vdW-DF2_zero_point_change_to_the_top_eV": -0.03, "rev-vdW-DF2_prefactor_over_the_top_at_300_°C_per_s": "5.3e+12", "log10_rate_constant_per_s": {"rev-vdW-DF2": [10.2, 10.7, 11.0], "r²SCAN+rVV10": [9.7, 10.3, 10.7], "optB88-vdW": [10.1, 10.6, 11.0], "RPBE": [9.6, 10.2, 10.6], "range": [0.6, 0.5, 0.4], "range_without_RPBE": [0.5, 0.4, 0.3]}}, "backward": {"rev-vdW-DF2_zero_point_change_to_the_top_eV": 0.0, "rev-vdW-DF2_prefactor_over_the_top_at_300_°C_per_s": "5.1e+12", "log10_rate_constant_per_s": {"rev-vdW-DF2": [-1.2, 1.2, 2.9], "r²SCAN+rVV10": [-2.6, 0.1, 1.9], "optB88-vdW": [-1.3, 1.1, 2.9], "RPBE": [-0.8, 1.6, 3.2], "range": [1.8, 1.5, 1.3], "range_without_RPBE": [1.4, 1.1, 1.0]}}, "from_the_gas": {"about": "Of an ideal gas that is trapped at every collision, and then either leaves or takes this step, on 15 sites a nm².", "collisions_per_site_and_s_at_10_Pa": [8600.0, 7800.0, 7200.0], "log10_chance_per_collision": {"rev-vdW-DF2": [0.0, 0.0, 0.0], "r²SCAN+rVV10": [0.0, 0.0, 0.0], "optB88-vdW": [0.0, 0.0, 0.0], "RPBE": [0.0, 0.0, -0.1], "range": [0.0, 0.0, 0.1], "range_without_RPBE": [0.0, 0.0, 0.0]}}}, "in_rev-vdW-DF2": {"apart": {"PF3*": "F to 1 Mo; P to 2 Mo", "F*": "F to 3 Mo", "PF2*": "P to 4 Mo"}, "along_the_path": {"before": {"eV_against_the_top_on_the_structures_mesh": -0.25, "parting_F1–P2_Å": 1.67, "bonded": "F to 1 Mo; P to 2 Mo"}, "top": {"eV_against_the_top_on_the_structures_mesh": 0.0, "parting_F1–P2_Å": 2.09, "bonded": "F to 1 Mo; P to 4 Mo"}, "after": {"eV_against_the_top_on_the_structures_mesh": -1.32, "parting_F1–P2_Å": 3.44, "bonded": "F to 3 Mo; P to 4 Mo"}}, "at_the_top": {"bonds_to_the_slab_Å": {"F1–Mo(s)": [2.08], "P2–Mo(s)": [2.29, 2.73, 3.04, 3.04]}, "own_bonds_Å": {"F1–P2": 2.09, "P2–F3": 1.6, "P2–F4": 1.6}, "bader_charge_e": -0.91, "bader_charges_e": {"F1": -0.68, "P2": 1.36, "F3": -0.79, "F4": -0.79}, "work_function_eV": {"clean": 4.84, "with_it": 5.25}, "d_band_centre_of_the_bonded_atoms_when_clean_eV": -0.21, "largest_move_of_a_slab_atom_Å": 0.14, "wavenumbers_cm-1": "170i 35 68 89 159 204 223 258 389 473 744 775", "structure_Å": "F1 0.00 0.00 2.21; P2 -1.20 -1.70 2.00; F3 -0.20 -2.32 3.09; F4 -2.12 -0.96 3.09; Mo(s) -0.05 -0.07 0.13; Mo(s) 0.86 -2.68 0.00; Mo(s) -1.89 -2.67 0.05; Mo(s) -2.82 -0.08 0.00"}}, "notes": ["No barrier was sought between the gas and its adsorbed state."], "run_times": ["a search for a fragment's poses with the learned potential PET-MAD (68 atoms): 407 s on 16 vCPUs (AMD EPYC).", "a search for a step's saddles with the learned potential PET-MAD (68 atoms): 534 s on 16 vCPUs (AMD EPYC).", "rev-vdW-DF2 search for a saddle and its ends in our DFT code, with the learned potential PET-MAD choosing the steps, 2 runs (68 atoms): 470 to 764 s each on 16 vCPUs (AMD EPYC).", "rev-vdW-DF2 relaxation of a slab in our DFT code (64 atoms): 29 s on 16 vCPUs (AMD EPYC).", "rev-vdW-DF2 single point on a slab in our DFT code, with a search for lower electronic states, 3 runs (64 to 68 atoms): 19 to 326 s each on 16 vCPUs (AMD EPYC).", "r²SCAN+rVV10 single point on a slab in our DFT code, with a search for lower electronic states, 2 runs (64 to 68 atoms): 123 to 141 s each on 16 vCPUs (AMD EPYC).", "optB88-vdW single point on a slab in our DFT code, with a search for lower electronic states, 2 runs (64 to 68 atoms): 37 to 40 s each on 16 vCPUs (AMD EPYC).", "RPBE single point on a slab in our DFT code, with a search for lower electronic states, 2 runs (64 to 68 atoms): 32 to 68 s each on 16 vCPUs (AMD EPYC).", "searches for saddles and their ends with a learned potential, and not DFT (68 atoms): 23 s on one shared H100.", "rev-vdW-DF2 force constants of an adsorbate by finite differences in our DFT code (68 atoms): 370 s on 16 vCPUs (AMD EPYC)."]}